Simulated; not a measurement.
{"formula": "C20H14CdN16S2", "space_group": "P-1", "property": "electric field gradients and quadrupole couplings", "method": {"name": "r²SCAN+rVV10", "program": "dft", "known_error": "In our tests on 74 crystals, 83 quadrupole couplings of various elements lay typically 10% from the measured ones, and within 25% four times in five, though small ones can be far off."}, "notes": ["The gradients are for atoms at rest. Vzz is the tensor's principal value of largest size. A coupling is the size of eQVzz/h, for the isotope's tabulated quadrupole moment Q (Stone, IAEA, INDC(NDS)-0833, 2021). A site's number counts its element's sites in the structure's order.", "Our tests had no ²H, and no ¹⁴N in a molecule. Where water or a CH₃, NH₃ or NH₄ group turns, a measured coupling is an average, and can be far smaller.", "The remaining notes are on the crystal's structure and ground state.", "The gap in r²SCAN+rVV10 is typically 20 to 30% too narrow, by our tests."], "caution": "Some of these results are doubtful; see the notes after them.", "structure": {"cell": {"a": 7.486, "b": 8.947, "c": 9.876, "alpha": 70.99, "beta": 89.02, "gamma": 66.62}, "sites": [["Cd", "1a", 0, 0, 0], ["C", "2i", 0.0534, 0.6865, 0.8547], ["C", "2i", 0.1886, 0.5929, 0.4319], ["C", "2i", 0.2499, 0.924, 0.5627], ["C", "2i", 0.2804, 1.0099, 0.4255], ["C", "2i", 0.3179, 0.6143, 0.2319], ["C", "2i", 0.3438, 0.0888, 0.8211], ["C", "2i", 0.3735, 0.7511, 0.6357], ["C", "2i", 0.4208, 0.1637, 0.1454], ["C", "2i", 0.4363, 0.9151, 0.3668], ["C", "2i", 0.4768, 0.3285, 0.4354], ["N", "2i", 0.0412, 0.8066, 0.8849], ["N", "2i", 0.0834, 0.7475, 0.3402], ["N", "2i", 0.1654, 0.7603, 0.2134], ["N", "2i", 0.3155, 0.9762, 0.9318], ["N", "2i", 0.3395, 0.5033, 0.3694], ["N", "2i", 0.4456, 0.2508, 0.5669], ["N", "2i", 0.4653, 0.8145, 0.9534], ["N", "2i", 0.5089, 0.0076, 0.7671], ["H", "2i", 0.1319, 0.9934, 0.6141], ["H", "2i", 0.1655, 0.5414, 0.5426], ["H", "2i", 0.1881, 0.1458, 0.369], ["H", "2i", 0.2538, 0.2257, 0.7764], ["H", "2i", 0.2898, 0.2656, 0.1577], ["H", "2i", 0.3529, 0.6835, 0.7431], ["H", "2i", 0.4126, 0.5891, 0.1508], ["S", "2i", 0.0597, 0.5281, 0.8058]], "relaxed_in": "r²SCAN+rVV10", "starting_structure": "a measured one from the Crystallography Open Database"}, "values": {"sites": {"Cd": {"Vzz_1e21_V_per_m2": 4.17, "asymmetry": 0.92}, "C1": {"Vzz_1e21_V_per_m2": -3.23, "asymmetry": 0.01}, "C2": {"Vzz_1e21_V_per_m2": -2.89, "asymmetry": 0.07}, "C3": {"Vzz_1e21_V_per_m2": 4.12, "asymmetry": 0.18}, "C4": {"Vzz_1e21_V_per_m2": 2.46, "asymmetry": 0.39}, "C5": {"Vzz_1e21_V_per_m2": -2.72, "asymmetry": 0.04}, "C6": {"Vzz_1e21_V_per_m2": -2.87, "asymmetry": 0.17}, "C7": {"Vzz_1e21_V_per_m2": 2.41, "asymmetry": 0.37}, "C8": {"Vzz_1e21_V_per_m2": -2.79, "asymmetry": 0.16}, "C9": {"Vzz_1e21_V_per_m2": -2.5, "asymmetry": 0.06}, "C10": {"Vzz_1e21_V_per_m2": -2.52, "asymmetry": 0.14}, "N1": {"Vzz_1e21_V_per_m2": -3.18, "asymmetry": 0.19, "Vzz_axis": "towards a neighbouring C", "isotope": "14N", "quadrupole_coupling_size_MHz": 1.57, "highest_NQR_line_MHz": 1.25}, "N2": {"Vzz_1e21_V_per_m2": -9.51, "asymmetry": 0.42, "Vzz_axis": "at 39° to its shortest bond (to C)", "isotope": "14N", "quadrupole_coupling_size_MHz": 4.7, "highest_NQR_line_MHz": 4.02}, "N3": {"Vzz_1e21_V_per_m2": -7.37, "asymmetry": 0.69, "Vzz_axis": "at 41° to its shortest bond (to C)", "isotope": "14N", "quadrupole_coupling_size_MHz": 3.64, "highest_NQR_line_MHz": 3.36}, "N4": {"Vzz_1e21_V_per_m2": -7.49, "asymmetry": 0.69, "Vzz_axis": "at 40° to its shortest bond (to C)", "isotope": "14N", "quadrupole_coupling_size_MHz": 3.7, "highest_NQR_line_MHz": 3.41}, "N5": {"Vzz_1e21_V_per_m2": -4.73, "asymmetry": 0.19, "Vzz_axis": "at 89° to its shortest bond (to C)", "isotope": "14N", "quadrupole_coupling_size_MHz": 2.34, "highest_NQR_line_MHz": 1.86}, "N6": {"Vzz_1e21_V_per_m2": -8.89, "asymmetry": 0.05, "Vzz_axis": "at 59° to its shortest bond (to C)", "isotope": "14N", "quadrupole_coupling_size_MHz": 4.39, "highest_NQR_line_MHz": 3.35}, "N7": {"Vzz_1e21_V_per_m2": -9.4, "asymmetry": 0.47, "Vzz_axis": "at 39° to its shortest bond (to C)", "isotope": "14N", "quadrupole_coupling_size_MHz": 4.65, "highest_NQR_line_MHz": 4.03}, "N8": {"Vzz_1e21_V_per_m2": -4.97, "asymmetry": 0.22, "Vzz_axis": "at 85° to its shortest bond (to C)", "isotope": "14N", "quadrupole_coupling_size_MHz": 2.46, "highest_NQR_line_MHz": 1.98}, "H1": {"Vzz_1e21_V_per_m2": 2.66, "asymmetry": 0.03, "isotope": "2H", "quadrupole_coupling_size_MHz": 0.184, "highest_NQR_line_MHz": 0.14}, "H2": {"Vzz_1e21_V_per_m2": 2.78, "asymmetry": 0.07, "isotope": "2H", "quadrupole_coupling_size_MHz": 0.192, "highest_NQR_line_MHz": 0.147}, "H3": {"Vzz_1e21_V_per_m2": 2.78, "asymmetry": 0.08, "isotope": "2H", "quadrupole_coupling_size_MHz": 0.192, "highest_NQR_line_MHz": 0.148}, "H4": {"Vzz_1e21_V_per_m2": 2.93, "asymmetry": 0.08, "isotope": "2H", "quadrupole_coupling_size_MHz": 0.203, "highest_NQR_line_MHz": 0.156}, "H5": {"Vzz_1e21_V_per_m2": 2.76, "asymmetry": 0.1, "isotope": "2H", "quadrupole_coupling_size_MHz": 0.191, "highest_NQR_line_MHz": 0.148}, "H6": {"Vzz_1e21_V_per_m2": 2.88, "asymmetry": 0.08, "isotope": "2H", "quadrupole_coupling_size_MHz": 0.199, "highest_NQR_line_MHz": 0.153}, "H7": {"Vzz_1e21_V_per_m2": 2.8, "asymmetry": 0.09, "isotope": "2H", "quadrupole_coupling_size_MHz": 0.193, "highest_NQR_line_MHz": 0.149}, "S": {"Vzz_1e21_V_per_m2": 21.1, "asymmetry": 0.07, "isotope": "33S", "quadrupole_coupling_size_MHz": 35.4, "highest_NQR_line_MHz": 17.7}}}, "ground_state": {"method": "r²SCAN+rVV10", "program": "dft", "energy_above_hull_meV_per_atom": 261, "magnetic_order": "none"}, "notes_on_the_results": {"notes": ["By Löwdin's projections, N2's p orbital along the axis of Vzz holds 1.55 electrons, and the two across it 1.10 each on average; N6's p orbital along the axis of Vzz holds 1.60 electrons, and the two across it 1.17 each on average; N7's p orbital along the axis of Vzz holds 1.55 electrons, and the two across it 1.10 each on average. These counts move charge from anions to cations, so they compare only between sites with like neighbours, and to about 0.03 electron. In our tests such counts followed large changes of a gradient, but not always those of about 10%.", "Where the asymmetry is near 1, Vzz's sign and axis say little.", "The remaining notes are on the crystal's structure and ground state.", "Its volume ends 5% smaller than in the measured structure from which it began. The calculation leaves out thermal and zero-point expansion."]}, "run_times": {"this_property": ["r²SCAN+rVV10 single point with electric field gradients (53 atoms, 72 k-points): 26 s on 16 vCPUs (AMD EPYC).", "r²SCAN+rVV10 single point (53 atoms, 72 k-points): 44 s on 16 vCPUs (AMD EPYC).", "Together these used 19 vCPU-minutes."]}}